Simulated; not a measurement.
{"formula": "Sm3FeAlS7", "space_group": "P6_3", "property": "altermagnetism and spin splitting", "method": {"name": "r²SCAN", "program": "our DFT code", "known_error": "Its classing of a given order agreed with a second analysis for all 137 antiferromagnets in our tests, and r²SCAN overstated the largest splitting by 40% in the one metal that we set against photoemission (Yang et al., arXiv:2405.12575)."}, "notes": ["These values belong to the calculated collinear order, which may well not be the real one, and another order would have others.", "A mean splitting is over a k-mesh with points where symmetry allows no splitting, which in our tests made it typically 5% too low, and can hide most of a small one.", "The class leaves out the moments of the 4f electrons that are held in the core, and so holds only while those have no order of their own.", "The remaining notes are on the crystal's structure and ground state.", "Sm is calculated as trivalent, with its 4f electrons held in the core, so their moment and levels are left out. Its PAW file is pslibrary's, regenerated with an added f projector that was set by agreement with VASP.", "Sm's empty 4f level may really lie below the conduction band, and narrow the gap.", "r²SCAN can choose the wrong magnetic order, or give one to a crystal that really has none."], "caution": "Some of these results are doubtful; see the notes after them.", "structure": {"cell": {"a": 9.79, "c": 6.169}, "sites": [["Sm", "6c", 0.1528, 0.377, 0], ["Fe", "2a", 0, 0, 0.3202], ["Al", "2b", "1/3", "2/3", 0.4231], ["S", "2b", "1/3", "2/3", 0.784], ["S", "6c", 0.0935, 0.5714, 0.2738], ["S", "6c", 0.0985, 0.2347, 0.5797]], "relaxed_in": "r²SCAN", "starting_structure": "a calculated one from the Materials Project"}, "values": {"is_altermagnet_without_4f_moments": true, "largest_spin_moment_within_a_sphere_without_4f_moments_μB": 3.34, "wave_type": "d", "mean_splitting_in_the_top_1_eV_of_filled_states_eV": 0.017, "mean_splitting_in_the_bottom_1_eV_of_empty_states_eV": 0.009, "largest_splitting_in_those_filled_states_eV": 0.099, "is_clearly_below_other_sorts_of_order": false, "best_other_order_less_best_altermagnet_meV_per_magnetic_atom": 0.0}, "ground_state": {"method": "r²SCAN", "program": "our DFT code", "energy_above_hull_meV_per_atom": 3, "magnetic_order_without_4f_moments": "antiferromagnetic"}, "notes_on_the_results": {"notes": ["In the calculated order, spins are opposed in all of the Fe–Fe pairs at 3.08 Å. The real crystal's pattern can be another.", "It is an altermagnet, of d-wave type. No translation or inversion takes one spin's atoms to the other's, but a twofold screw rotation does. So the two spins' bands are split, with a sign that changes across two surfaces through Γ. Of the orders that were searched, the best that isn't an altermagnet lies within 1 meV per Fe of it, which is too close to rank. That compares the best order of each sort on the structure and k-points of the search's rougher runs, and so leaves out what each gains by relaxing. The two oppose about the same shares of the near pairs of spins, so a list of orders by those shares may show them as one. An order that alternates from cell to cell is no altermagnet. For each of the 7 distinct ways to double the cell, the one that is most like this order was also run, with no atom moved from this order's own relaxed structure. The lowest of those, which alternates across the (100) planes, lies within 1 meV per Fe of it, which is too close to rank. The energy that is given for the best other order counts the lowest of the doubled cells too.", "The splittings leave out spin–orbit coupling, and are between each band and the same band of the other spin at its k-point. The largest splitting found in the top 1 eV of the filled states is 0.099 eV, between −0.98 and −0.88 eV from the valence top, at a point near k = (0.25, 0.17, 0.2). Bands are paired in order of energy, which understates a splitting where they cross. Here k is in the reciprocal axes of the conventional cell.", "The remaining notes are on the crystal's structure and ground state.", "A distortion to a lower symmetry strains the crystal by up to 0.5% and shifts atoms by up to 0.04 Å, which is averaged out in the structure that is given.", "Without a U, the gap in r²SCAN of a compound with moments on an open d shell can be several times too narrow."]}, "run_times": {"this_property": ["Our DFT code, r²SCAN single point, 8 runs (spin-polarised): from 53 s to 3.3 min (both of those: 48 atoms, 32 k-points) on 16 vCPUs (AMD EPYC), summing to 15 min."]}}